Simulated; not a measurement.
{"formula": "Y3Zn9Si2", "space_group": "Immm", "property": "plasma frequency and Fermi velocity", "method": {"name": "r²SCAN", "program": "The DFT code and BoltzTraP2 26.3.1", "known_error": "In our tests on 28 metals, its plasma frequencies missed the measured ones by 13% in the median and were mostly too high, most of all in the magnets Fe and FeSn, at 1.7 and 2.6 times the measured."}, "notes": ["BoltzTraP2 interpolated the bands from 1031 irreducible k-points. The sums over the Fermi surface are at 300 K, without spin–orbit coupling. The plasma frequency is Drude's, unscreened. All electrons are taken to have one mean free path λ, which isn't calculated. Correlations that make electrons heavier are left out."], "structure": {"cell": {"a": 4.181, "b": 9.58, "c": 12.117}, "sites": [["Y", "2a", 0, 0, 0], ["Y", "4i", 0, 0, 0.312], ["Zn", "2d", 0.5, 0, 0.5], ["Zn", "8l", 0, 0.2741, 0.1397], ["Zn", "8l", 0, 0.3707, 0.3381], ["Si", "4h", 0, 0.2147, 0.5]], "relaxed_in": "r²SCAN", "starting_structure": "a calculated one from the Alexandria database"}, "values": {"plasma_frequency_eV": 3.83, "rms_fermi_velocity_1e5_m_per_s": 5.58, "resistivity_times_mean_free_path_1e-16_ohm_m2": 19.8, "lowest_plasma_frequency_eV": 3.3, "highest_plasma_frequency_eV": 4.51, "resistivity_times_mean_free_path_along_best_axis_1e-16_ohm_m2": 14.5, "resistivity_times_mean_free_path_along_worst_axis_1e-16_ohm_m2": 25.6}, "ground_state": {"method": "r²SCAN", "program": "dft", "energy_above_hull_meV_per_atom": 105, "magnetic_order": "none"}, "notes_on_the_results": {"notes": ["The plasma frequency is 4.51 eV along a, 3.56 along b and 3.30 along c, with a root mean square of 3.83. On their own k-mesh, these sums have 0.31 states per eV and atom at the Fermi level.", "The resistivity times λ is 14.5 × 10⁻¹⁶ Ω m² along a, 23.1 along b and 25.6 along c, with a harmonic mean of 19.8."]}, "run_times": {"this_property": ["r²SCAN single point with band energies, 7 runs (14 atoms, 192 k-points): from 6 s (bands at 60 k-points) to 52 s (bands at 320 k-points) on 16 vCPUs, summing to 2.3 min.", "BoltzTraP2, band interpolation and Boltzmann transport, 4 runs (14 atoms, 7 bands): from 6 s (60 irreducible k-points) to 10 s (1,031 irreducible k-points) on 4 vCPUs (AMD EPYC), summing to 30 s.", "Together these used 39 vCPU-minutes."]}}